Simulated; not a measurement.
{"formula": "KNa2P3O9", "space_group": "P-1", "property": "point defect", "of": {"defect": "Cl on O's site", "site": ["O", "2i", 0.3943, 0.1067, 0.2294]}, "method": {"name": "DD-RSH-CAM supercell at one k-point, with the atoms held where r²SCAN left them after a search in PBEsol, and corrected for its size", "program": "VASP 6.6.1, with our DFT code for the band gap and the permittivities, and pydefect 0.10.1 for the correction", "known_error": "Seventeen donors' levels were 0.19 eV from measured ones on average, but the six deeper than 0.1 eV were 0.4 off and the worst 1.7."}, "notes": ["Only the nearest neighbours are listed, so longer bonds may be left out.", "In our tests on nine oxides of Zn, Cd or main-group metals, DD-RSH-CAM's gap was always wider than the measured one, by 0.7 eV on average. So this gap may be too wide, and levels may lie nearer one edge or both than is given.", "The remaining notes are on the crystal's structure and ground state.", "The gap in r²SCAN is typically 20 to 30% too narrow, by our tests."], "caution": "Some of these results are doubtful; see the notes after them.", "values": {"host_band_gap_eV": 10.37, "stable_charges": [1, -1], "transition_levels": [{"charges": "+1/-1", "above_valence_band_eV": 6.78, "below_conduction_band_eV": 3.59}]}, "structure": {"cell": {"a": 6.728, "b": 6.878, "c": 9.449, "alpha": 86.91, "beta": 70.04, "gamma": 75.55}, "sites": [["K", "2i", 0.1588, 0.4648, 0.1628], ["Na", "2i", 0.2274, 0.9273, 0.8294], ["Na", "2i", 0.2851, 0.2166, 0.4869], ["P", "2i", 0.237, 0.7448, 0.4763], ["P", "2i", 0.2931, 0.9547, 0.1942], ["P", "2i", 0.3746, 0.3877, 0.7811], ["O", "2i", 0.0623, 0.6496, 0.5671], ["O", "2i", 0.1492, 0.8723, 0.3503], ["O", "2i", 0.1576, 0.0042, 0.0963], ["O", "2i", 0.248, 0.2659, 0.7386], ["O", "2i", 0.2583, 0.5785, 0.8697], ["O", "2i", 0.3326, 0.867, 0.548], ["O", "2i", 0.3943, 0.1067, 0.2294], ["O", "2i", 0.4317, 0.5682, 0.3662], ["O", "2i", 0.479, 0.7483, 0.1264]], "relaxed_in": "r²SCAN", "starting_structure": "a measured one from the Crystallography Open Database"}, "ground_state": {"method": "r²SCAN", "program": "our DFT code", "energy_above_hull_meV_per_atom": 1, "magnetic_order": "none"}, "notes_on_the_results": {"notes": ["Charges from +1 to −1 were calculated, in a supercell of 90 atoms whose images lie 10.8 Å apart. There, at one mean-value k-point, away from Γ, VASP relaxed 13 defect structures with PBEsol, and then, with r²SCAN, the best at each charge that the defect held. A relaxation stops, often at its first step in the second functional, once it is predicted to gain under 4 meV more in the first or 8 meV in the second, and that gain is counted. One that runs out of steps may have up to 50 meV left. The size correction (after Kumagai and Oba) uses a static permittivity of 5.4 to 6.7 by axis. Of three sites it is on the one that is lowest at a charge of +1, by 0.02 and 1.10 eV in PBEsol. Its other charges were started only there, and on another site its levels may differ. Of the nine sites that O has, only three were calculated.", "VASP then ran DD-RSH-CAM on three of the defect's structures and on the perfect cell, with the atoms held. Those are the states that were stable in r²SCAN or might become so, and the hybrid hasn't tested any other charge. The valence-band top is the perfect cell's highest level, moved by r²SCAN's step from its k-point to the true top, and the gap of 10.4 eV is DD-RSH-CAM's by our DFT code. DD-RSH-CAM's share of exact exchange falls from 100% at short range to 44% at long range, which is the inverse of the crystal's electronic permittivity, and is half way between at 0.3 Å.", "As the Fermi level rises through the gap, the defect's charge goes from +1 to −1. (+1/−1) lies 6.78 eV above the valence-band top and 3.59 eV below the conduction-band bottom. It takes more than one electron at once (negative U), and there the charge 0 lies 0.27 eV higher.", "Counting from the valence-band top, the study from r²SCAN's energies, in HSE06's gap of 7.2 eV, has (+1/−1) at 4.50 eV. That puts (+1/−1) 2.65 eV below HSE06's conduction-band bottom.", "At a charge of +1, it has 1 P at 2.00 Å and 2 Na at 2.62 to 2.81 Å, where O had 1 P at 1.49 Å and 2 Na at 2.36 to 2.39 Å, and lies 0.3 Å off the site. At a charge of −1, it has 2 Na at 2.48 to 2.60 Å, 1 K at 2.75 Å, 1 P at 2.79 Å and 1 O at 2.85 Å, where O had 1 P at 1.49 Å, 2 Na at 2.36 to 2.39 Å and 1 K at 2.75 Å, and lies 1.2 Å off the site, and one K atom has moved 0.8 Å away from the defect's site.", "At a charge of −1, DD-RSH-CAM leaves a force of 1.8 eV/Å, net of any in the perfect cell, on an atom, so that state might gain up to some tenths of an eV by relaxing."]}, "run_times": {"this_property": ["Our DFT code, r²SCAN DFPT permittivity and Born charges with their ground state (30 atoms, 24 k-points, further k-points of its own for the field's response): 16 s on 16 vCPUs (AMD EPYC).", "Our DFT code, RPA@r²SCAN dielectric matrix at one q-point with its ground state (30 atoms, 2 k-points, 1,659 empty bands, 150 eV screening cutoff): 50 s on 16 vCPUs (AMD EPYC).", "Our DFT code, DD-RSH-CAM single point (30 atoms, 18 k-points): 79 s on 16 vCPUs (AMD EPYC).", "Our DFT code, DD-RSH-CAM's screened stand-in single point with band energies (30 atoms, 18 k-points, bands at 3 k-points): 3.0 min on 16 vCPUs (AMD EPYC).", "Our DFT code, r²SCAN single point (30 atoms, 24 k-points): 23 s on 4 vCPUs (AMD EPYC).", "Our DFT code, HSE06 single point with band energies (30 atoms, 18 k-points, bands at 3 k-points): 2.1 min on 16 vCPUs (AMD EPYC).", "Our DFT code, r²SCAN single point with band energies (30 atoms, 60 k-points, bands at 4 k-points): 13 s on 16 vCPUs (AMD EPYC).", "Our DFT code, r²SCAN DFPT Γ-point phonons, permittivity and Born charges with their ground state (30 atoms, 24 k-points, further k-points of its own for the field's response): 87 s on 16 vCPUs (AMD EPYC).", "pydefect, finite-size charge corrections, 14 runs: 2 to 3 s each on 4 vCPUs, summing to 32 s.", "Its runs, timed or not, include those on the perfect crystal, and the semilocal search for the defect's structures."]}}